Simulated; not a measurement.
{"formula": "Rb3Fe2S4", "space_group": "Pnma", "property": "orbital make-up of the electronic states", "method": {"name": "r²SCAN+rVV10, with Löwdin's projections of the states", "program": "our DFT code", "known_error": "In our tests on 61 crystals, our DFT code and VASP agreed within 0.05 eV on a centre and 1 point on a share nine times in ten, but another choice of orbitals often changes a share by 10 to 60% of itself, and typically moves a centre by 0.1 eV, or by 0.3 for an early metal's d and 0.7 for a metal's p."}, "notes": ["Our DFT code projects the states on free atoms' orbitals, made orthogonal by Löwdin's method, and our own script averages over energy, so counts and shares are approximate.", "A shell's centre is the mean energy of the middle 80% of its filled states, over all its element's atoms, and its marks are the means around their 10% and 90% points. Its count includes its share of the bonds, so a formally empty shell has one too.", "Energies are from the valence-band top, and states are counted down to −12 eV, or −17 for Rb 4p and S 3p. A shell may have gaps between its marks, so its centre is a mean and needn't be a level. Weight in a distant band can pull a mark far out, and the centre too.", "The shares of the highest filled and the lowest empty state are means over any states that are degenerate with them. Those within 0.3 eV can differ, since a flatter band nearby can outweigh that state.", "The rest of the states lies in shells that aren't named, such as most elements' outer s, or in no orbital, as between the atoms. Most metals' empty p shells aren't projected on, so their neighbours' counts and shares take in part of that weight.", "These states are calculated without spin–orbit coupling, which would split Rb 4p.", "The remaining notes are on the crystal's structure and ground state.", "Without a U, the gap in r²SCAN+rVV10 of a compound with moments on an open d shell can be several times too narrow.", "r²SCAN+rVV10 can choose the wrong magnetic order, or give one to a crystal that really has none."], "values": {"filled_shells": {"Rb 4p": {"electrons_per_atom": 6.0, "centre_eV": -11.18, "lower_mark_eV": -11.6, "upper_mark_eV": -11.0}, "Fe 3d": {"electrons_per_atom": 6.3, "centre_eV": -3.45, "lower_mark_eV": -4.8, "upper_mark_eV": -0.6}, "S 3p": {"electrons_per_atom": 5.1, "centre_eV": -2.62, "lower_mark_eV": -4.5, "upper_mark_eV": -0.9}}, "shares_within_0.3_eV_of_the_valence_band_top_percent": {"Fe 3d": 86, "S 3p": 7, "the rest": 6}, "shares_within_0.3_eV_of_the_conduction_band_bottom_percent": {"Fe 3d": 80, "S 3p": 14, "the rest": 6}, "shares_of_the_highest_filled_state_percent": {"Fe 3d": 85, "S 3p": 9, "the rest": 6}, "shares_of_the_lowest_empty_state_percent": {"Fe 3d": 72, "S 3p": 18, "the rest": 10}}, "structure": {"cell": {"a": 7.357, "b": 10.992, "c": 11.912}, "sites": [["Rb", "4c", 0.0815, 0.25, 0.2291], ["Rb", "8d", 0.0666, 0.0707, 0.8624], ["Fe", "8d", 0.0517, 0.1234, 0.5309], ["S", "4c", 0.2811, 0.25, 0.4698], ["S", "4c", 0.4148, 0.25, 0.8449], ["S", "8d", 0.1488, 0.555, 0.6076]], "relaxed_in": "r²SCAN+rVV10", "starting_structure": "a calculated one from the Materials Project"}, "ground_state": {"method": "r²SCAN+rVV10", "program": "our DFT code", "energy_above_hull_meV_per_atom": 0, "magnetic_order": "antiferromagnetic"}, "notes_on_the_results": {"notes": ["The highest energy at which Rb 4p holds most of the states is −10.83 eV, and the next band begins 5.60 eV above that."]}, "run_times": {"this_property": ["Our DFT code, r²SCAN+rVV10 single point with density of states (36 atoms, 36 k-points, 200-point k-mesh for the density of states, spin-polarised): 6.5 min on 16 vCPUs (AMD EPYC)."]}}